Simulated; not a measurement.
{"formula": "ScFeCo4", "space_group": "F-43m", "property": "magnetic ground state among collinear orders", "method": {"name": "r²SCAN", "program": "dft", "known_error": "On metals of V to Ni other than oxides and halides in our tests, it told rightly whether a magnet has a net moment or is an antiferromagnet in 82 of 96, made strong magnets' net moments 14% too large on average, and gave moments to 13 of 22 that have no magnetic order. Its competing phases and elements may have used any of our builds. Put on one zero, their energies agreed within 0.13 meV per atom in nine of ten, but about one magnetic run in fifty ended in another state."}, "notes": ["The moments are spins alone, and a site's is that within a sphere whose radius is about 0.4 of its atom's shortest bond.", "Moments that are too large can reverse the polarisation's sign, as they do in iron.", "r²SCAN puts the magnetic metals Cr, Fe and Co too low in energy beside many of their compounds, so one that has been made can seem unstable, most of all where that element is among its competing phases.", "In our tests r²SCAN made most magnetic metals' net moments too large, a few by over half. A weak moment can be several times too large, and even a large one may not be real."], "caution": "Some of these results are doubtful; see the notes after them.", "values": {"magnetic_order": "ferromagnetic", "kind_of_order_is_decided_in_this_method": true, "net_moment_μB_per_formula_unit": 8.89, "magnetisation_T": 1.37, "site_moments_μB": {"Sc": -0.4, "Fe": 3.18, "Co": 1.77}, "spin_polarisation_at_fermi_level_percent": -75, "list_of_orders": [{"order": "parallel spins", "energy_meV_per_magnetic_atom": 0}, {"order": "spins opposed in none of the Co–Co pairs at 2.37 Å, half at 2.38 Å and 1/4 of the Co–Fe pairs at 2.78 Å", "energy_meV_per_magnetic_atom": 166}, {"order": "spins opposed in 2/3 of the Co–Co pairs at 2.37 Å, none at 2.38 Å and 1/3 of the Co–Fe pairs at 2.78 Å", "energy_meV_per_magnetic_atom": 185}, {"order": "Co opposed to Fe (spins opposed in none of the Co–Co pairs at 2.37 Å, none at 2.38 Å and all of the Co–Fe pairs at 2.78 Å)", "energy_meV_per_magnetic_atom": 270}]}, "structure": {"cell": {"a": 6.719}, "sites": [["Sc", "4a", 0, 0, 0], ["Fe", "4c", 0.25, 0.25, 0.25], ["Co", "16e", 0.6246, 0.6246, 0.6246]], "relaxed_in": "r²SCAN", "starting_structure": "a calculated one from the Alexandria database"}, "ground_state": {"method": "r²SCAN", "program": "dft", "energy_above_hull_meV_per_atom": 69}, "notes_on_the_results": {"notes": ["By their coarse meshes of k-points, the list's energies can be several meV off.", "The polarisation is averaged over about 0.1 eV, and is negative since it favours the minority spin.", "The opposed moments on Sc are too small to count in the order's name, and over 0.5 μB they would make it ferrimagnetic.", "This is the lowest state found from 12 collinear starts. The list's distances and energies, per Fe or Co atom, are from rougher runs with fewer k-points, on the structure relaxed from parallel spins. With the two compared states relaxed and with the full k-points, the best other state lies 122 meV per Fe or Co atom higher. The list leaves out further states, from +222 up.", "The best other state, which lay at +166 meV per Fe or Co atom in the rougher runs, has relaxed into a structure that differs from the ground state's by a strain of up to 6.8% and shifts of up to 0.19 Å. A start with parallel spins that is relaxed from there reaches no clearly lower form."]}}